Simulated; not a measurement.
{"formula": "Cu6SnWS8", "space_group": "P-4m2", "property": "Mössbauer parameters", "of": {"nucleus": "119Sn"}, "method": {"name": "r²SCAN", "program": "dft", "known_error": "In our tests its isomer shifts missed 27 measured ones by 0.12 mm/s on average, and its splittings were typically a quarter off, and too large for tin(II)."}, "notes": ["The parameters are for atoms at rest. Velocities are for the γ ray of 23.87 keV. The splitting has the sign of eQVzz, for the excited level's tabulated quadrupole moment Q of −132 mb (Stone, IAEA, INDC(NDS)-0833, 2021).", "The isomer shift is against CaSnO₃ or SnO₂, from the density at the nucleus by a straight line that is fitted to the measured shifts of 27 sites. How well it ranks similar crystals hasn't been tested.", "Spin–orbit coupling is left out, which can move the gradients at and beside Sn and W. In our tests it moved some heavy elements' by next to nothing, and Bi's in Bi₂Se₃ by over half.", "The remaining notes are on the crystal's structure and ground state.", "The ground state's two gaps alone don't show whether spin–orbit coupling has inverted the bands.", "r²SCAN puts Cu's and Ag's filled d levels too high, so such a compound's gap is typically 0.6 to 1.1 eV too narrow, and can close."], "values": {"sites": {"Sn": {"isomer_shift_mm_per_s": 1.61, "quadrupole_splitting_mm_per_s": 0.02, "Vzz_1e21_V_per_m2": -0.22, "asymmetry": 0, "Vzz_axis": "along c"}}}, "structure": {"cell": {"a": 7.567, "c": 5.236}, "sites": [["Cu", "2g", 0, 0.5, 0.4933], ["Cu", "4h", 0.249, 0.249, 0], ["Sn", "1c", 0.5, 0.5, 0.5], ["W", "1d", 0, 0, 0.5], ["S", "4j", 0.2432, 0, 0.7449], ["S", "4k", 0.2349, 0.5, 0.7626]], "relaxed_in": "r²SCAN", "starting_structure": "a calculated one from the Materials Project"}, "ground_state": {"method": "r²SCAN", "program": "dft", "energy_above_hull_meV_per_atom": 51, "magnetic_order": "none"}, "notes_on_the_results": {"notes": ["By Löwdin's projections, Sn's valence shell holds 1.24 s and 1.97 p electrons, of which the p orbital along the axis of Vzz holds 0.66 electrons, and the two across it 0.65 each on average. These counts move charge from anions to cations, so they compare only between sites with like neighbours, and to about 0.03 electron. In our tests an imbalance of under 0.2 electron followed the gradient poorly. In a few test crystals an s electron was worth about +3.6 mm/s of shift, and a p electron −0.4.", "The remaining notes are on the crystal's structure and ground state.", "The crystal lies 51 meV per atom above another structure of this formula, one from OQMD in space group F-43m."]}, "run_times": {"this_property": ["r²SCAN single point with electric field gradients (16 atoms, 600 k-points): 34 s on 16 vCPUs (Intel Xeon).", "r²SCAN single point with electric field gradients (16 atoms, 300 k-points): 73 s on 4 vCPUs (Intel Xeon).", "r²SCAN single point (16 atoms, 700 k-points): 44 s on 16 vCPUs (Intel Xeon).", "Together these used 26 vCPU-minutes."]}}